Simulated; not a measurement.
{"formula": "Ta7Nb2Rh2", "space_group": "P-1", "property": "plasma frequency and Fermi velocity", "method": {"name": "r²SCAN", "program": "The DFT code and BoltzTraP2 26.3.1", "known_error": "In our tests on 28 metals, its plasma frequencies missed the measured ones by 13% in the median and were mostly too high, most of all in the magnets Fe and FeSn, at 1.7 and 2.6 times the measured."}, "notes": ["BoltzTraP2 interpolated the bands from 13296 irreducible k-points. The sums over the Fermi surface are at 300 K, without spin–orbit coupling. The plasma frequency is Drude's, unscreened. All electrons are taken to have one mean free path λ, which isn't calculated. Correlations that make electrons heavier are left out."], "values": {"plasma_frequency_eV": 3.47, "rms_fermi_velocity_1e5_m_per_s": 3.23, "resistivity_times_mean_free_path_1e-16_ohm_m2": 14.4, "lowest_plasma_frequency_eV": 3.3, "highest_plasma_frequency_eV": 3.6, "resistivity_times_mean_free_path_along_best_axis_1e-16_ohm_m2": 13.5, "resistivity_times_mean_free_path_along_worst_axis_1e-16_ohm_m2": 15.8}, "structure": {"cell": {"a": 5.401, "b": 5.402, "c": 7.075, "alpha": 69.47, "beta": 77.23, "gamma": 84.02}, "sites": [["Ta", "1a", 0, 0, 0], ["Ta", "2i", 0.1896, 0.9153, 0.3618], ["Ta", "2i", 0.2735, 0.3601, 0.5425], ["Ta", "2i", 0.4528, 0.2736, 0.913], ["Nb", "2i", 0.3535, 0.8163, 0.732], ["Rh", "2i", 0.0971, 0.4552, 0.1931]], "relaxed_in": "r²SCAN", "starting_structure": "a calculated one from the Alexandria database"}, "ground_state": {"method": "r²SCAN", "program": "dft", "energy_above_hull_meV_per_atom": 80, "magnetic_order": "none"}, "notes_on_the_results": {"notes": ["The plasma frequency is 3.60 eV at 21° from the normal to the bc plane, 3.51 at 21° from b and 3.30 at 14° from [1−11], with a root mean square of 3.47. On their own k-mesh, these sums have 0.76 states per eV and atom at the Fermi level.", "The resistivity times λ is 13.5 × 10⁻¹⁶ Ω m² at 23° from [10−1], 14.0 at 15° from [111] and 15.8 at 19° from [1−11], with a harmonic mean of 14.4."]}, "run_times": {"this_property": ["r²SCAN single point with band energies, 23 runs (11 atoms, 280 k-points): from 25 s (bands at 580 k-points) to 97 s (bands at 1,209 k-points) on 16 vCPUs (Intel Xeon), summing to 20 min.", "BoltzTraP2, band interpolation and Boltzmann transport, 3 runs (11 atoms, 8 bands): from 3 s (244 irreducible k-points) to 10 s (1,590 irreducible k-points) on 4 vCPUs (AMD EPYC), summing to 17 s.", "BoltzTraP2, band interpolation and Boltzmann transport, 2 runs (11 atoms, 8 bands): 40 s (4,612 irreducible k-points) and 7.1 min (13,296 irreducible k-points) on 32 vCPUs (Intel Xeon).", "Together these used 9.6 vCPU-hours."]}}